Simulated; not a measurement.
{"formula": "CeMgAg", "space_group": "P-62m", "property": "a calculation that gave no result", "of": {"calculation": "magnetocrystalline anisotropy", "settings": {"functional": "r2SCAN", "self-consistent": false}}, "method": {"name": "magnetocrystalline anisotropy, for the crystal as relaxed in r²SCAN", "program": "dft"}, "notes": ["The remaining notes are on the crystal's structure and ground state.", "r²SCAN leaves the 4f electron of trivalent Ce at the Fermi level, which can make an insulator a metal. A partly filled 4f shell has several states in r²SCAN, and a calculation can end in one that is up to 0.1 eV per atom above the lowest.", "r²SCAN can give a metal moments that are too large, or that the real one lacks, and can choose the wrong order."], "structure": {"cell": {"a": 7.886, "c": 4.277}, "sites": [["Ce", "3f", 0.4171, 0, 0], ["Mg", "3g", 0.7624, 0, 0.5], ["Ag", "1a", 0, 0, 0], ["Ag", "2d", "1/3", "2/3", 0.5]], "relaxed_in": "r²SCAN", "starting_structure": "a calculated one from the Materials Project"}, "ground_state": {"method": "r²SCAN", "program": "dft", "energy_above_hull_meV_per_atom": 0, "magnetic_order": "ferromagnetic"}, "notes_on_the_results": {"notes": ["The anisotropy is not settled, since the spins' response to spin–orbit coupling could not be solved."]}, "run_times": {"this_calculation": ["r²SCAN single point with force-theorem magnetic anisotropy, stopped by an error (9 atoms, 225 k-points, spin-polarised): 72 s on 16 vCPUs (AMD EPYC)."]}}